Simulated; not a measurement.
{"formula": "KErTe2", "space_group": "R-3m", "property": "lattice thermal conductivity", "of": {"temperature_K": 300}, "method": {"name": "the phonons' Boltzmann equation with three-phonon, four-phonon and isotope scattering, and wave-like tunnelling between branches, on forces from r²SCAN+rVV10", "program": "Our DFT code, phono3py 4.13 and FourPhonon 1.3, with our own scripts for the force constants", "known_error": "In our test of r²SCAN near 300 K on 44 crystals that are bonded in three dimensions, it lay typically 13% above single crystals' measured values and 50% above polycrystals', and one in ten was off by a factor of 2."}, "notes": ["The conductivity is a mean over directions, for the perfect lattice as it is at 0 K, whether or not that survives to this temperature.", "The force constants were fitted to the forces in 108 randomly displaced supercells, with Born charges found by perturbation theory in our DFT code with r²SCAN.", "The strongest bonds set the cubic forces' share, which says little of a loosely held atom.", "The carriers' medians are weighted by the heat that each mode carries, and that of the free path needn't be the product of the other two. These medians follow whichever modes still carry the heat, so more scattering can raise them.", "Branches are counted from the lowest at each wavevector.", "The phonons' mesh has 3,969 wavevectors, and a listed mode's share of the heat is that of all its equivalent wavevectors together. The modes nearest Γ also stand for the longer waves that the mesh misses, so their shares, and those of the lowest frequencies, depend on the mesh.", "Tunnelling between branches is in the conductivity, and is left out of the shares of the heat and of the medians.", "The 4f levels of Er, which scatter phonons and hold heat in a real crystal, are left out.", "Wavevectors q are in the reciprocal axes of the conventional cell.", "Our tests of these vibrations against measurement had no crystal with a partly filled 4f shell in the core.", "The values leave out spin–orbit coupling.", "The remaining notes are on the crystal's structure and ground state.", "Er is calculated as trivalent, with its 4f electrons held in the core, so their moment and levels are left out. Its PAW file is pslibrary's, regenerated with an added f projector that was set by agreement with VASP.", "The gap in r²SCAN+rVV10 is typically 20 to 30% too narrow, by our tests.", "With spin–orbit coupling a gap in r²SCAN+rVV10 is usually too narrow, so it needn't be nearer the real one than the gap without.", "The ground state's values with spin–orbit coupling are our DFT code's without it, plus the changes that VASP finds in r²SCAN, since our DFT code can't add it with our PAW files that hold 4f electrons in the core."], "caution": "Some of these results are doubtful; see the notes after them.", "structure": {"cell": {"a": 4.42, "c": 24.286}, "sites": [["K", "3a", 0, 0, 0], ["Er", "3b", 0, 0, 0.5], ["Te", "6c", 0, 0, 0.2365]], "relaxed_in": "r²SCAN+rVV10", "starting_structure": "a measured one from the Crystallography Open Database"}, "values": {"conductivity_W_per_m_K": 3.1, "conductivity_by_axis_W_per_m_K": {"a": 3.7, "b": 3.7, "c": 2.0}, "isotopically_pure_conductivity_W_per_m_K": 3.2, "conductivity_in_100_nm_grains_W_per_m_K": 2.5, "conductivity_by_axis_within_one_100_nm_grain_W_per_m_K": {"a": 3.0, "b": 3.0, "c": 1.6}, "frequency_below_which_heat_is_carried_in_100_nm_grains_cm-1": {"50%": 57, "90%": 115}, "percent_of_heat_by_the_lowest_three_branches_in_100_nm_grains": 68, "lattice_thermal_diffusivity_mm2_per_s": 2.7, "isochoric_heat_capacity_MJ_per_m3_K": 1.18, "heat_carriers": {"median_free_path_nm": 18, "median_speed_km_per_s": 1.4, "median_lifetime_ps": 13, "percent_of_heat_capacity_that_carries_half_the_heat": 6.9}, "frequency_below_which_heat_is_carried_cm-1": {"50%": 53, "90%": 112}, "percent_of_heat_by_frequency_cm-1": {"0 to 20": 13, "20 to 40": 19, "40 to 60": 28, "60 to 80": 13, "80 to 100": 9, "100 to 120": 12, "120 to 140": 5, "over 140": 2}, "percent_of_heat_by_branch": {"1": 22, "2": 24, "3": 28, "4": 4, "5": 5, "6": 5, "7 to 12": 13}, "modes_that_carry_the_most_heat": [{"branch": 3, "at": "q = (1/21, 0, 0)", "equivalent_wavevectors": 6, "frequency_cm-1": 14, "speed_km_per_s": 3.5, "lifetime_ps": 47, "percent_of_heat": 1.5}, {"branch": 1, "at": "q = (0, 1/21, 1/3)", "equivalent_wavevectors": 6, "frequency_cm-1": 12, "speed_km_per_s": 1.9, "lifetime_ps": 160, "percent_of_heat": 1.5}, {"branch": 2, "at": "q = (1/21, 0, 1/3)", "equivalent_wavevectors": 6, "frequency_cm-1": 11, "speed_km_per_s": 1.9, "lifetime_ps": 140, "percent_of_heat": 1.3}, {"branch": 2, "at": "q = (1/21, 0, 0)", "equivalent_wavevectors": 6, "frequency_cm-1": 9, "speed_km_per_s": 2.2, "lifetime_ps": 85, "percent_of_heat": 1.0}, {"branch": 3, "at": "q = (0, 0, 1/3)", "equivalent_wavevectors": 2, "frequency_cm-1": 14, "speed_km_per_s": 3.0, "lifetime_ps": 96, "percent_of_heat": 0.9}, {"branch": 1, "at": "q = (1/21, 0, 1/3)", "equivalent_wavevectors": 6, "frequency_cm-1": 10, "speed_km_per_s": 1.6, "lifetime_ps": 100, "percent_of_heat": 0.7}, {"branch": 3, "at": "q = (1/21, 1/21, 0)", "equivalent_wavevectors": 6, "frequency_cm-1": 24, "speed_km_per_s": 3.3, "lifetime_ps": 28, "percent_of_heat": 0.6}, {"branch": 3, "at": "q = (0, 1/21, 1/3)", "equivalent_wavevectors": 6, "frequency_cm-1": 19, "speed_km_per_s": 2.9, "lifetime_ps": 28, "percent_of_heat": 0.6}], "heat_capacity_weighted_anharmonic_linewidth_percent_of_frequency": 1.4, "cubic_forces_at_classical_thermal_displacements_percent_of_harmonic": 22, "four_phonon_percent_of_heat_carrying_phonons_scattering": 12, "tunnelling_percent_of_conductivity": 3}, "ground_state": {"method": "r²SCAN+rVV10", "program": "our DFT code", "energy_above_hull_meV_per_atom": 0, "magnetic_order_without_4f_moments": "none"}, "notes_on_the_results": {"notes": ["The conductivity would be 18% higher without four-phonon scattering, and 1% lower in the relaxation-time approximation.", "Our own correction for the longest sound waves, which phono3py's mesh samples poorly, gives 4% of the conductivity.", "The grains' walls are taken to scatter every phonon. The conductivity in grains includes 0.09 W/(m K) of tunnelling, which was calculated again with the walls' scattering added to the modes' widths. The values by axis within one grain include tunnelling.", "By the fitted force constants, the lowest optical mode at Γ is 92 cm⁻¹, moving the atoms mostly perpendicular to c, with 52% of its kinetic energy on K and 42% on Er; and the lowest mode of the waves that double the cell, at q = (0, 0, 3/2), is 30 cm⁻¹, moving the atoms mostly perpendicular to c, with 53% of its kinetic energy on Te and 47% on Er. Under 40 cm⁻¹ the fit can be off by tens of cm⁻¹, and can hide a weak instability. A mode can be low because its atoms are heavy, so these shares needn't show which atom is held most loosely.", "A separate calculation of its harmonic spectrum, by frozen waves, found no imaginary mode at its own wavevectors.", "The remaining notes are on the crystal's structure and ground state.", "The ground state's band edges weren't searched for again with spin–orbit coupling, so its gap with that may be too wide."]}, "run_times": {"this_property": ["Drawing of randomly displaced supercells: 1 s on 4 vCPUs (AMD EPYC).", "Our DFT code, r²SCAN+rVV10 single point, 58 runs: from 10 s (32 atoms, 6 k-points) to 24 s (32 atoms, 18 k-points) on 16 vCPUs (AMD EPYC), summing to 13 min.", "Our DFT code, r²SCAN+rVV10 single point, 54 runs: from 12 s (16 atoms, 2×2×2 k-mesh) to 29 s (32 atoms, 4 k-points) on 4 vCPUs (AMD EPYC), summing to 19 min.", "Our DFT code, r²SCAN DFPT permittivity and Born charges with their ground state (4 atoms, 108 k-points, 864-point k-mesh for the field's response in a reduced basis, 1,176-point k-mesh for the sum of the electric susceptibility): 3.9 min on 4 vCPUs (AMD EPYC).", "phono3py and FourPhonon, phonon Boltzmann transport with three-phonon scattering and randomly sampled four-phonon processes, after a fit of force constants to given forces (4 atoms, 3,969 three-phonon q-points): 2.9 min on 16 vCPUs (AMD EPYC).", "Together these used 5.8 vCPU-hours."]}}